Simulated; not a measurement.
{"formula": "PdGeTe3", "space_group": "C2/m", "property": "band gap", "method": {"name": "HSE06, without phonons or spin–orbit coupling, but for the values that name the coupling", "program": "dft", "known_error": "In our tests on nine compounds of Pd, Pt or Ir without moments, none an oxide, fluoride or chloride, HSE06 missed the measured gap by 0.3 eV on average, either way."}, "notes": ["HSE06's band edges were sought on its k-mesh, at points where the ground state's bands lie at or near their edges, and where its own levels pointed to a narrower gap. So a place that symmetry doesn't fix is usually taken from those bands, and is only rough.", "The change that spin–orbit coupling makes to the gap is from HSE06 made self-consistent with it.", "Coordinates of k are in the reciprocal axes of the conventional cell."], "caution": "The crystal's structure or ground state is in some doubt; see the notes after the results.", "values": {"band_gap_eV": 0.66, "gap_type": "indirect, but nearly direct", "valence_top_at": "near k = (0.15, 0, 0.39)", "conduction_bottom_at": "near k = (0.15, 0, 0.48)", "least_direct_gap_eV": 0.68, "least_direct_gap_at": "zone-boundary point k = (0, 0, 0.5)", "band_gap_with_spin_orbit_eV": 0.53, "gap_type_with_spin_orbit": "indirect", "least_direct_gap_with_spin_orbit_eV": 0.72}, "structure": {"cell": {"a": 15.896, "b": 3.938, "c": 9.96, "beta": 104.41}, "sites": [["Pd", "4i", 0.1203, 0, 0.4692], ["Ge", "4i", 0.4112, 0, 0.1941], ["Te", "4i", 0.1322, 0, 0.979], ["Te", "4i", 0.3097, 0, 0.3638], ["Te", "4i", 0.4207, 0, 0.7083]], "relaxed_in": "r²SCAN+rVV10", "starting_structure": "a calculated one from the Alexandria database"}, "ground_state": {"method": "r²SCAN+rVV10", "program": "dft", "energy_above_hull_meV_per_atom": 82, "band_gap_eV": 0.28, "band_gap_with_spin_orbit_eV": 0.32, "magnetic_order": "none"}, "notes_on_the_results": {"notes": ["At their nearest, the two edges' k-points lie 0.05 Å⁻¹ apart.", "The coupling changes the ground state's gap by at most a third, and on average narrows its direct gaps by under a third of the least one, so the bands are taken not to be inverted by it.", "The remaining notes are on the crystal's structure and ground state.", "The crystal's relaxation moved far from the starting structure."]}, "run_times": {"this_property": ["HSE06 single point with band energies, 6 runs (10 atoms): from 14 s (15 k-points, bands at 5 k-points) to 41 s (60 k-points, bands at 6 k-points) on 16 vCPUs (AMD EPYC), summing to 2.7 min.", "HSE06 single point, 3 runs (10 atoms): from 13 s (15 k-points) to 27 s (60 k-points) on 16 vCPUs (AMD EPYC), summing to 58 s.", "HSE06+SOC single point with band energies, 2 runs (10 atoms, 36 k-points): 96 s (bands at 4 k-points) and 2.1 min (bands at 5 k-points) on 32 vCPUs (AMD EPYC).", "Together these used 2.9 vCPU-hours."]}}